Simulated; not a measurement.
{"formula": "LiAlSi", "space_group": "F-43m", "property": "surface energy and band edges", "of": {"face": "(1 1 0)", "termination": "LiAlSi, with LiAlSi at 2.09 Å beneath it as cut"}, "method": {"name": "r²SCAN on a slab, with HSE06 for the band edges that are marked so", "program": "dft", "known_error": "In our tests on ten faces, ionisation energies were on average 0.4 eV off in HSE06 and 0.8 in r²SCAN, and up to 1.1 and 1.7 too low (MgO), and seven faces' affinities 0.3 and 0.4 eV off on average, and up to 0.9 and 1.2; the surface energy is untested."}, "notes": ["The band edges are the crystal's own, and leave out the face's states in the gap.", "The slab is bare and stoichiometric. A learned potential (PET-OMat) chose its cut and starting positions, from which r²SCAN relaxed it, with its middle held. A reconstruction may have been missed."], "caution": "Some of these results are doubtful; see the notes after them.", "structure": {"cell": {"a": 5.918}, "sites": [["Li", "4a", 0, 0, 0], ["Al", "4b", 0.5, 0.5, 0.5], ["Si", "4c", 0.25, 0.25, 0.25]], "relaxed_in": "r²SCAN", "starting_structure": "a measured one from the Crystallography Open Database", "slab": {"atoms": 30, "thickness_A": 20.9, "surface_cell": {"a": 4.18, "b": 5.92, "gamma": 90.0}}}, "values": {"surface_energy_J_per_m2": 0.93, "ionisation_energy_eV": 3.85, "electron_affinity_eV": 3.54, "ionisation_energy_hse06_eV": 3.95, "electron_affinity_hse06_eV": 3.47, "gap_at_face_eV": 0.11, "empty_surface_states_below_conduction_bottom_eV": 0.2, "tensile_surface_stress_averaged_over_directions_N_per_m": 0.4, "outer_atoms_move_out_from_slab_middle_A": {"Li": 0.34, "Al": -0.45, "Si": 0.07}}, "ground_state": {"method": "r²SCAN", "program": "dft", "energy_above_hull_meV_per_atom": 0, "magnetic_order": "none"}, "notes_on_the_results": {"notes": ["HSE06 was run on a mesh that is coarse for a slab with no gap, so its band edges are less sure.", "The cut breaks 8.1 Al–Si (2.56 Å) and 8.1 Li–Si (2.56 Å) bonds per nm², besides 16.2 Li–Al (2.96 Å) contacts, for the two new faces together.", "The remaining notes are on the crystal's structure and ground state.", "In r²SCAN, a gap as narrow as this crystal's is often half the real one, or less."]}, "run_times": {"this_property": ["The learned potential PET-OMat, first guess at the structure, which DFT may not use (3 atoms): 11 s on 4 vCPUs (AMD EPYC).", "The learned potential PET-OMat, screening and relaxations of candidate slabs, 5 runs (at most 128 atoms): from 41 s to 96 s (both of those: 1 face) on 16 vCPUs, summing to 5.6 min.", "r²SCAN single point, 11 runs: from 6 s (3 atoms, 490 k-points) to 60 s (6 atoms, 2,002 k-points) on 4 vCPUs (AMD EPYC), summing to 3.7 min.", "r²SCAN single point, 30 runs: from 10 s (54 atoms, 6 k-points, cell with vacuum) to 2.3 min (72 atoms, 56 k-points, cell with vacuum) on 16 vCPUs (AMD EPYC), summing to 21 min.", "r²SCAN single point, 4 runs: from 9 s (3 atoms, 3,211 k-points) to 33 s (3 atoms, 3,744 k-points) on 4 vCPUs, summing to 1.7 min.", "r²SCAN relaxation in a fixed cell, 18 runs (cell with vacuum): from 10 s (21 atoms, 24 k-points, 5 steps) to 2.0 min (72 atoms, 25 k-points, 6 steps) on 16 vCPUs (AMD EPYC), summing to 12 min.", "r²SCAN single point with band energies, 5 runs (cell with vacuum): from 24 s (42 atoms, 25 k-points, bands at 28 k-points) to 65 s (42 atoms, 91 k-points, bands at 26 k-points) on 16 vCPUs (AMD EPYC), summing to 3.9 min.", "r²SCAN single point with band energies (3 atoms, 7×7×7 k-mesh, bands at 1 k-point): 3 s on 4 vCPUs (AMD EPYC).", "HSE06 single point with band energies (3 atoms, 7×7×7 k-mesh, bands at 2 k-points): 4 s on 16 vCPUs (AMD EPYC).", "HSE06 single point, 7 runs (cell with vacuum): from 21 s (21 atoms, 20 k-points) to 1.7 min (54 atoms, 9 k-points) on 16 vCPUs (AMD EPYC), summing to 6.2 min.", "Together these used 13 vCPU-hours.", "These runs were for 9 cuts of its faces together."]}}